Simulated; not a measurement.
{"formula": "Ca3PtAu3", "space_group": "C2/m", "property": "Bader charges", "method": {"name": "r²SCAN, with Bader's analysis of the density", "program": "our DFT code", "known_error": "In our tests on over 100 crystals, our DFT code's and VASP's mean charges of an element differed by 0.01 e in the median, and by about 0.3 e at most, in perchlorates, where our DFT code's match a calculation with all the electrons."}, "notes": ["Sites are numbered by element in the order of the structure's list, and are given only where an element's atoms differ by 0.05 e or more.", "A Bader charge is not an oxidation state: in a salt it's usually smaller, and in an alloy it also counts how the atoms share the space.", "Our own script averages the atoms' charges, and gives any maximum of the density on a bond between two like atoms of a non-metal or metalloid to those atoms.", "Electrons between the atoms, as in an electride, count as an atom's unless the density has a maximum there.", "The values leave out spin–orbit coupling."], "structure": {"cell": {"a": 10.762, "b": 4.114, "c": 15.52, "beta": 106.1}, "sites": [["Ca", "4i", 0.0256, 0, 0.388], ["Ca", "4i", 0.1087, 0, 0.9225], ["Ca", "4i", 0.2387, 0, 0.2394], ["Pt", "4i", 0.2795, 0, 0.6298], ["Au", "4i", 0.3641, 0, 0.4636], ["Au", "4i", 0.3875, 0, 0.9242], ["Au", "4i", 0.4884, 0, 0.7742]], "relaxed_in": "r²SCAN", "starting_structure": "a calculated one from the Alexandria database"}, "values": {"mean_charges_e": {"Ca": 1.42, "Pt": -1.07, "Au": -1.07}, "charges_of_unlike_sites_e": {"Au1": -0.68, "Au2": -1.27, "Au3": -1.24}, "mean_basin_volumes_Å3": {"Ca": 14.1, "Pt": 27.1, "Au": 31.8}}, "ground_state": {"method": "r²SCAN", "program": "our DFT code", "energy_above_hull_meV_per_atom": 43, "magnetic_order": "none"}, "run_times": {"this_property": ["Our DFT code, r²SCAN single point with Bader charges (14 atoms, 288 k-points): 17 s on 16 vCPUs (AMD EPYC)."]}}